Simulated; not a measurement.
{"defect": "N in place of O", "place": "1.2 Å into the amorphous SiO₂ from interface 2, the N face, (000-1), of Al₀.₂₅Ga₀.₇₅N under SiO₂", "stack": "SiO₂ on the polar faces of Al₀.₂₅Ga₀.₇₅N", "series": ["N on the O site of amorphous SiO₂ in a stack of SiO₂ on the polar faces of Al₀.₂₅Ga₀.₇₅N, by its depth at interface 2, the N face, (000-1), of Al₀.₂₅Ga₀.₇₅N under SiO₂"], "model": "The clean cell has 266 atoms and is 11.5 × 11.5 Å in the plane. It repeats 12 Å of Al₀.₂₅Ga₀.₇₅N and 13 Å of amorphous SiO₂, with no vacuum. In the plane the Al₀.₂₅Ga₀.₇₅N has r²SCAN's lattice constant of GaN (a = 3.184 Å). About a quarter of each plane's cations are Al, at random, but its band edges are an ordered alloy's. The film is one small, fully bonded network of about 2.3 g/cm³, which stands in for the glass. Interface 1 has nine Ga–O and three Al–O bonds to the film. Interface 2 has seven N–Si and four N–Ga bonds to the film, with four Ga atoms in the film beside it. Both faces' bonding was chosen by counting electrons, to fill every bond and to offset the crystal's polarisation. The cell has one threefold Al atom and three threefold O atoms. The cell began with the bonds of a model of SiO₂ on the polar faces of GaN. That is one of 48 networks that were annealed by switching bonds under a model of springs, with six H atoms on chosen sorts of site. The learned potential PET-MAD relaxed the lowest, and r²SCAN chose among eight for a low energy, a clean gap, a small field in the channel and a usual density. The cell was aged until 47 anneals and pushes with PET-MAD proposed nothing that r²SCAN put 0.01 eV lower. r²SCAN then relaxed its atoms and its period. A real interface has many local structures, and this is only one.", "method": "Plane-wave PAW DFT in our DFT code, with waves that fade out about a cutoff of 510 eV and end at 561, the one k-point (¼, ¼, ¼) and 0.01 eV of Gaussian smearing. The meta-GGA r²SCAN and the screened hybrid HSE06 each relaxed all the atoms, at a fixed lattice. The learned potential PET-MAD, which knows no charge, relaxed 100 starts near this site and proposed 18 forms. Rough neutral single points, and then the relaxed states' orbitals, suggested which charges could be stable with the Fermi level between about -0.9 and 5.3 eV on HSE06's scale below. No charge past ±4 was tried, nor past ±2 in a cell that differs from the clean one only by an O atom or an added H. This case is an exception, as its search went on to +5. r²SCAN relaxed the likeliest forms, and some that were built by rule, with the charge +5, +4, +3, +2, +1, 0 or −1. In each charge that it held, it also relaxed any new form among the lowest two that another learned potential found from those forms and 32 or more distortions. That search had two rounds, whose starts and forms are counted together, repeats included. The second had more and other distortions, and handed up to twice as many forms to r²SCAN. HSE06 relaxed the lowest of them and further starts, with the charge +3, +2, +1, 0 or −1. Each charge's lowest state was then solved again, in every functional, with a free spin and a search for lower electronic states. A charge counts only if it stays at the defect. Its periodic images are removed by this study's own solution of Komsa and Pasquarello's model, with a Gaussian charge and a fitted dipole between layers of calculated permittivity, lined up at the far atoms. As a check, HSE06 relaxed each state again in a cell of twice the area, without that search. A layer's band edges are calculated apart, in the same functional on a k-mesh, and lined up by the potential at its inner atoms. They are the bulk material's, and lack a thin layer's confinement, though a monolayer's are those of the lone sheet. A crystal's have r²SCAN's shift from spin–orbit coupling, which nothing else has, and a glass's lie in the tails of its bands. No energy has vibrations or temperature.", "known_errors": "Against 10 measured levels of dangling bonds at Si and SiC under SiO₂, HSE06 was 0.58 eV off on average (28% of the gap). That failed our check, as it did no better between like cases than predicting no change. On Si its +1/0 levels were on average 0.31 eV too low (28%), and its 0/−1 levels 0.13 eV too high (12%). On SiC those of a C adatom over a second-layer C, which may not be the measured centre, were 2.01 eV too high (62%). On the hollow site, which was tried afterwards, its +1/0 level was 0.43 eV too low (13%), and its 0/−1 level 0.92 eV too high (28%). Against 46 measured levels of main-group defects in bulk crystals, placed in the middle of such stacks' channels, HSE06 gave a value for 43, and was 0.13 eV off on average (7% of the gap). That missed our marks, but beat predicting no change between like cases. Against 24 measured levels of transition metals placed likewise, HSE06 was 0.18 eV off on average (13% of the gap). That passed our check. Against 9 measured levels in insulators, which are less surely assigned, HSE06 gave a value for 7, and was 0.54 eV off on average (8% of the insulator's calculated gap), mostly too low. That missed our marks, but beat predicting no change between like cases. Against 36 measured valence offsets at insulators, HSE06 was 0.73 eV off on average (36% of their size), mostly too low. That missed our marks, but beat predicting no change between like cases. HSE06's isotropic hyperfine couplings were a median of 22% from 9 measured ones. That missed our marks, but beat predicting no change between like cases. This stack's HSE06 barrier for holes from Al₀.₂₅Ga₀.₇₅N into amorphous SiO₂, at its (0001) face, is 2.27 eV (70%) under one laboratory's measurement. A 4×4 k-mesh moved r²SCAN's formation energies of seven defects by up to 0.03 eV (about 1%) in a stack on Si that is 12 Å wide, and a Si vacancy's by 0.18 eV (about 5%) in one of 11 Å. The search for forms had one round unless the method says two, and it can miss a lower one, above all in a glass. After one round, a harder search put some charge over 0.1 eV lower in r²SCAN in 18 of 70 random defects, by 0.55 eV on average (19% of those formation energies) and up to 1.3. After two, a third round did so in 8 of 50 others, by 0.47 eV on average (23% of those formation energies) and up to 1.0. A state with fewer than two unpaired electrons had our DFT code's light search for lower electronic states, and its standard one lowered none of 180 such states. In 139 defects, VASP's r²SCAN levels on the same structures differed by 0.02 eV on average (0.8% of the first layer's HSE06 gap).", "notes": ["In HSE06 these atoms have left their sites in the clean stack, by up to 1.9 Å: in charge +3, +2 and +1, N267 and O170. The energies and levels of such a charge include that rearrangement.", "A cell of twice the area moves HSE06's energy of charge +3 by -0.41 eV, +2 by -0.38 eV and +1 by -0.36 eV, so the values aren't converged to better than that.", "The defect may have further levels in its own layer's wider gap, since a charge whose orbital lies in the bands of Al₀.₂₅Ga₀.₇₅N can't be kept on it here.", "At a level outside the gap of Al₀.₂₅Ga₀.₇₅N, one of the two charges would in time give its carrier to those bands. It stays at the defect here, since this thin cell's gap is wider or its own atoms hold it."], "conventions": "Edges, levels and orbitals count from each functional's own valence edge of Al₀.₂₅Ga₀.₇₅N, where that layer comes nearest to the defect. A formation energy has the Fermi level there, and exchanges atoms with N₂ molecules and O₂ molecules. Atoms keep their numbers in the clean stack. The near atoms' places count from the defect's centre, with z across the layers. Each is at its periodic image nearest that, so a bond may cross the cell's edge. An IAO charge is an atom's charge in our DFT code's intrinsic atomic orbitals. A distortion includes any shift of whole layers against each other, which so small a cell can exaggerate.", "the_site_in_the_clean_stack_in_HSE06": {"atoms": [{"atom": "O246", "bonds_angstrom": ["Si 1.626", "Si 1.633"], "bond_angles_degrees": [125.8], "iao_charge": -0.9}]}, "band_edges_eV": {"HSE06": {"Al₀.₂₅Ga₀.₇₅N": {"valence": 0.0, "conduction": 3.72}, "amorphous SiO₂": {"valence": -0.86, "conduction": 6.61}}, "HISS": {"Al₀.₂₅Ga₀.₇₅N": {"valence": 0.0, "conduction": 4.6}, "amorphous SiO₂": {"valence": -1.07, "conduction": 7.47}}, "TASK": {"Al₀.₂₅Ga₀.₇₅N": {"valence": 0.0, "conduction": 3.68}, "amorphous SiO₂": {"valence": -0.69, "conduction": 7.8}}, "r²SCAN": {"Al₀.₂₅Ga₀.₇₅N": {"valence": 0.0, "conduction": 2.9}, "amorphous SiO₂": {"valence": -0.57, "conduction": 5.79}}, "G₀W₀ from HSE06, in the bulk crystal, on HSE06's scale, with no like correction to the defect's levels": {"known_error": "G₀W₀'s edges aren't shown to be better than the hybrids'. It has no vertex terms or vibrations, its gap of Si is 1.41 eV, or 26% over the 1.12 measured at room temperature, and a start from r²SCAN made seven crystals' gaps 6 to 15% narrower.", "Al₀.₂₅Ga₀.₇₅N": {"valence": -0.83, "conduction": 3.65}}}, "lowest held charges as the Fermi level rises through the gap of Al₀.₂₅Ga₀.₇₅N": {"HSE06": ["+2", "+1", "−1"], "HISS": ["+2", "+1", "−1"], "TASK": ["+2", "+1", "−1"], "r²SCAN": ["+2", "+1", "−1"]}, "charge_transition_levels": [{"charges": "+3/+2", "eV": {"HSE06": -0.57, "HISS": -0.4, "TASK": -0.89}, "against Al₀.₂₅Ga₀.₇₅N": {"under the valence edge": ["HSE06", "HISS", "TASK"]}, "in_HSE06": {"both_charges_can_be_the_lowest": true, "mass_weighted_distortion_angstrom_root_u": 3.2, "note": "The two charges differ in their bonds, so the distortion and any relaxation energy include that rebonding, which may have a barrier.", "from the edges of Al₀.₂₅Ga₀.₇₅N, eV": {"over_valence": -0.57, "under_conduction": 4.29}, "from the edges of amorphous SiO₂, eV": {"over_valence": 0.29, "under_conduction": 7.18}, "at the fixed atoms of charge +3": {"vertical_level_eV": 0.91, "relaxation_energy_eV": 1.48}, "eV in a cell of twice the area": -0.54}}, {"charges": "+2/+1", "eV": {"HSE06": 0.58, "HISS": 0.87, "TASK": 0.13, "r²SCAN": 0.1}, "against Al₀.₂₅Ga₀.₇₅N": {"in the gap": ["HSE06", "HISS", "TASK", "r²SCAN"]}, "in_HSE06": {"both_charges_can_be_the_lowest": true, "mass_weighted_distortion_angstrom_root_u": 2.1, "from the edges of Al₀.₂₅Ga₀.₇₅N, eV": {"over_valence": 0.58, "under_conduction": 3.14}, "from the edges of amorphous SiO₂, eV": {"over_valence": 1.44, "under_conduction": 6.04}, "at the fixed atoms of charge +2": {"vertical_level_eV": 1.7, "relaxation_energy_eV": 1.12}, "at the fixed atoms of charge +1": {"vertical_level_eV": -0.03}, "eV in a cell of twice the area": 0.6}}, {"charges": "+1/0", "eV": {"HSE06": 2.94, "HISS": 3.19, "TASK": 2.13, "r²SCAN": 2.05}, "against Al₀.₂₅Ga₀.₇₅N": {"in the gap": ["HSE06", "HISS", "TASK", "r²SCAN"]}, "in_HSE06": {"both_charges_can_be_the_lowest": false, "mass_weighted_distortion_angstrom_root_u": 11.5, "note": "The two charges differ in their bonds, so the distortion and any relaxation energy include that rebonding, which may have a barrier.", "from the edges of Al₀.₂₅Ga₀.₇₅N, eV": {"over_valence": 2.94, "under_conduction": 0.78}, "from the edges of amorphous SiO₂, eV": {"over_valence": 3.8, "under_conduction": 3.67}, "eV in a cell of twice the area": 3.3}}, {"charges": "+1/−1", "eV": {"HSE06": 2.39, "HISS": 2.71, "TASK": 1.73, "r²SCAN": 1.71}, "against Al₀.₂₅Ga₀.₇₅N": {"in the gap": ["HSE06", "HISS", "TASK", "r²SCAN"]}, "in_HSE06": {"both_charges_can_be_the_lowest": true, "mass_weighted_distortion_angstrom_root_u": 12.2, "note": "The two charges differ in their bonds, so the distortion and any relaxation energy include that rebonding, which may have a barrier.", "from the edges of Al₀.₂₅Ga₀.₇₅N, eV": {"over_valence": 2.39, "under_conduction": 1.33}, "from the edges of amorphous SiO₂, eV": {"over_valence": 3.25, "under_conduction": 4.22}, "eV in a cell of twice the area": 2.6}}, {"charges": "0/−1", "eV": {"HSE06": 1.84, "HISS": 2.24, "TASK": 1.32, "r²SCAN": 1.37}, "against Al₀.₂₅Ga₀.₇₅N": {"in the gap": ["HSE06", "HISS", "TASK", "r²SCAN"]}, "in_HSE06": {"both_charges_can_be_the_lowest": false, "mass_weighted_distortion_angstrom_root_u": 2.0, "from the edges of Al₀.₂₅Ga₀.₇₅N, eV": {"over_valence": 1.84, "under_conduction": 1.88}, "from the edges of amorphous SiO₂, eV": {"over_valence": 2.7, "under_conduction": 4.77}, "at the fixed atoms of charge 0": {"vertical_level_eV": 2.68, "relaxation_energy_eV": 0.85}, "at the fixed atoms of charge −1": {"vertical_level_eV": 1.03, "relaxation_energy_eV": 0.81}, "eV in a cell of twice the area": 1.89}}], "U = E(q+1) + E(q−1) − 2E(q), in eV, by q": {"+2": {"HSE06": 1.14, "HISS": 1.27, "TASK": 1.02}, "+1": {"HSE06": 2.36, "HISS": 2.32, "TASK": 2.0, "r²SCAN": 1.95}, "0": {"HSE06": -1.1, "HISS": -0.95, "TASK": -0.81, "r²SCAN": -0.68}}, "charge_states": [{"charge": "+3", "formation_energy_eV": {"HSE06": 1.29, "HISS": 0.56}, "in_HSE06": {"net_spin_moment_mu_B": 0, "atoms": [{"atom": "N267", "bonds_angstrom": {"N6": 1.249, "Si179": 1.86, "Si209": 1.962}, "bond_angles_degrees": [117.0, 119.1, 119.6], "iao_charge": -0.27}, {"atom": "N6", "bonds_angstrom": {"N267": 1.249, "Ga21": 2.04, "Al22": 2.049}, "bond_angles_degrees": [102.6, 112.5, 133.2], "iao_charge": -0.3, "iao_charge_in_the_clean_stack": -0.93}, {"atom": "Ga24", "bonds_angstrom": {"N12": 1.883, "N39": 1.888, "N11": 1.926}, "bond_angles_degrees": [114.4, 117.8, 121.5], "iao_charge": 0.88, "iao_charge_in_the_clean_stack": 0.83}, {"atom": "Si179", "bonds_angstrom": {"O249": 1.577, "O164": 1.589, "O216": 1.594, "N267": 1.86}, "bond_angles_degrees": [89.4, 99.5, 109.1, 112.4, 117.1, 122.8], "iao_charge": 1.76, "iao_charge_in_the_clean_stack": 1.71}, {"atom": "Ga169", "bonds_angstrom": {"O172": 1.794, "O171": 1.83, "N8": 1.95, "O251": 2.208}, "bond_angles_degrees": [75.0, 89.6, 102.8, 112.6, 126.7, 140.3], "iao_charge": 1.2, "iao_charge_in_the_clean_stack": 1.15}, {"atom": "O170", "bonds_angstrom": {"Si209": 1.587, "Si206": 1.656}, "bond_angles_degrees": [126.5], "iao_charge": -0.87, "iao_charge_in_the_clean_stack": -0.88}], "new_bonds_angstrom": {"N6–N267": 1.25, "Ga169–O251": 2.21, "O170–Si206": 1.66, "Si179–N267": 1.86, "Si209–N267": 1.96}, "broken_bonds_angstrom": {"N6–Ga24": 2.61, "N6–Si179": 2.7, "Ga169–O170": 2.76}, "largest_move_of_a_host_atom_angstrom": {"within 5 Å": 1.8, "beyond": 0.93}, "localised_orbitals": [{"eV": 0.4, "spin": "both", "filling": 0.0, "share_on_the_near_atoms": 0.9, "largest_shares": {"N267": 0.38, "N6": 0.32}}], "included_correction_for_periodic_images_eV": 1.29, "near_atoms_angstrom": {"O170": [0.91, -0.93, -0.35], "Si209": [-0.48, -1.22, 0.36], "N267": [-1.06, 0.63, 0.64], "Si206": [2.0, 0.26, 0.05], "O160": [1.51, 1.63, -0.53], "N6": [-1.32, 1.03, 1.79], "Si179": [-1.84, 1.5, -0.81], "O162": [-1.6, -1.88, -0.48], "O249": [-0.84, 1.46, -2.03], "N5": [-0.22, -1.74, 1.98], "N11": [2.04, 0.37, 1.84], "O164": [-3.09, 0.53, -0.7], "Al23": [1.57, -1.35, 2.6], "Ga21": [-1.67, -0.72, 2.79], "Ga24": [1.04, 1.83, 2.59], "O251": [3.24, -0.77, -0.38], "O216": [-1.99, 2.96, -0.19], "Ga169": [2.81, -2.91, -0.05], "N12": [1.18, 3.51, 1.76], "N8": [2.78, -2.59, 1.87], "Al22": [-2.43, 2.58, 2.53], "O171": [1.63, -4.21, -0.57], "N39": [0.69, 1.67, 4.44], "O172": [4.56, -2.84, -0.43]}}, "change of HSE06's formation energy in a cell of twice the area, eV": -0.41}, {"charge": "+2", "formation_energy_eV": {"HSE06": 0.72, "HISS": 0.16, "r²SCAN": 2.02}, "in_HSE06": {"net_spin_moment_mu_B": 1, "atoms": [{"atom": "N267", "bonds_angstrom": {"N6": 1.37, "Si179": 1.81, "Si209": 1.875}, "bond_angles_degrees": [117.0, 118.8, 120.3], "iao_charge": -0.44}, {"atom": "N6", "bonds_angstrom": {"N267": 1.37, "Al22": 1.997, "Ga21": 2.015, "Ga24": 2.088}, "bond_angles_degrees": [96.2, 106.1, 106.9, 108.1, 112.4, 126.8], "iao_charge": -0.52, "iao_charge_in_the_clean_stack": -0.93}, {"atom": "Si179", "bonds_angstrom": {"O249": 1.589, "O164": 1.591, "O216": 1.605, "N267": 1.81}, "bond_angles_degrees": [97.9, 101.6, 108.5, 109.5, 115.5, 121.0], "iao_charge": 1.75, "iao_charge_in_the_clean_stack": 1.71}, {"atom": "Ga169", "bonds_angstrom": {"O172": 1.795, "O171": 1.839, "N8": 1.949, "O251": 2.22}, "bond_angles_degrees": [75.1, 89.6, 102.7, 113.1, 124.3, 142.3], "iao_charge": 1.19, "iao_charge_in_the_clean_stack": 1.15}, {"atom": "O170", "bonds_angstrom": {"Si209": 1.6, "Si206": 1.659}, "bond_angles_degrees": [121.5], "iao_charge": -0.87, "iao_charge_in_the_clean_stack": -0.88}], "new_bonds_angstrom": {"N6–N267": 1.37, "Ga169–O251": 2.22, "O170–Si206": 1.66, "Si179–N267": 1.81, "Si209–N267": 1.87}, "broken_bonds_angstrom": {"N6–Si179": 2.75, "Ga169–O170": 2.66}, "largest_move_of_a_host_atom_angstrom": {"within 5 Å": 1.73, "beyond": 0.9}, "hirshfeld_spins": {"N267": 0.5, "N6": 0.21}, "hyperfine_couplings_MHz": [{"atom": "Ga24", "isotope": "Ga-69", "isotropic": 89.5, "principal_values": [70.0, 70.9, 127.5]}, {"atom": "N267", "isotope": "N-14", "isotropic": 31.4, "principal_values": [-0.8, -0.1, 95.3]}, {"atom": "Ga21", "isotope": "Ga-69", "isotropic": 30.4, "principal_values": [22.5, 25.2, 43.6]}, {"atom": "N6", "isotope": "N-14", "isotropic": 5.3, "principal_values": [-7.0, -6.5, 29.4]}], "localised_orbitals": [{"eV": 1.22, "spin": "down", "filling": 0.0, "share_on_the_near_atoms": 0.91, "largest_shares": {"N267": 0.47, "N6": 0.19}}], "included_correction_for_periodic_images_eV": 0.6, "near_atoms_angstrom": {"N267": [-0.96, 0.62, 0.65], "Si209": [-0.47, -1.17, 0.39], "O170": [0.95, -1.0, -0.33], "Si206": [1.99, 0.23, 0.07], "O160": [1.55, 1.6, -0.56], "Si179": [-1.83, 1.44, -0.71], "N6": [-1.1, 1.12, 1.92], "O162": [-1.59, -1.85, -0.46], "O249": [-0.86, 1.47, -1.98], "N5": [-0.22, -1.74, 2.0], "N11": [2.02, 0.37, 1.84], "Ga24": [0.79, 1.75, 2.53], "O164": [-3.14, 0.54, -0.71], "Ga21": [-1.64, -0.62, 2.78], "Al23": [1.56, -1.35, 2.6], "O251": [3.25, -0.76, -0.37], "O216": [-2.01, 2.92, -0.14], "Ga169": [2.79, -2.91, -0.04], "N8": [2.78, -2.6, 1.88], "Al22": [-2.38, 2.53, 2.51], "O171": [1.64, -4.24, -0.56], "O172": [4.54, -2.87, -0.43]}}, "change of HSE06's formation energy in a cell of twice the area, eV": -0.38}, {"charge": "+1", "formation_energy_eV": {"HSE06": 1.3, "HISS": 1.04, "r²SCAN": 2.12}, "in_HSE06": {"net_spin_moment_mu_B": 0, "atoms": [{"atom": "N267", "bonds_angstrom": {"N6": 1.482, "Si179": 1.745, "Si209": 1.771}, "bond_angles_degrees": [115.2, 117.4, 120.3], "iao_charge": -0.77}, {"atom": "N6", "bonds_angstrom": {"N267": 1.482, "Al22": 1.942, "Ga21": 1.949, "Ga24": 1.961}, "bond_angles_degrees": [94.7, 103.9, 107.7, 108.5, 115.8, 126.3], "iao_charge": -0.6, "iao_charge_in_the_clean_stack": -0.93}, {"atom": "Si179", "bonds_angstrom": {"O164": 1.605, "O249": 1.607, "O216": 1.627, "N267": 1.745}, "bond_angles_degrees": [104.4, 105.5, 106.4, 109.1, 113.1, 117.5], "iao_charge": 1.73, "iao_charge_in_the_clean_stack": 1.71}, {"atom": "Ga169", "bonds_angstrom": {"O172": 1.808, "O171": 1.857, "N8": 1.955, "O251": 2.211}, "bond_angles_degrees": [75.8, 90.3, 101.1, 112.9, 120.3, 146.1], "iao_charge": 1.19, "iao_charge_in_the_clean_stack": 1.15}, {"atom": "O170", "bonds_angstrom": {"Si209": 1.63, "Si206": 1.672}, "bond_angles_degrees": [115.2], "iao_charge": -0.86, "iao_charge_in_the_clean_stack": -0.88}], "new_bonds_angstrom": {"N6–N267": 1.48, "Ga169–O251": 2.21, "O170–Si206": 1.67, "Si179–N267": 1.75, "Si209–N267": 1.77}, "broken_bonds_angstrom": {"N6–Si179": 2.73, "Ga169–O170": 2.47}, "largest_move_of_a_host_atom_angstrom": {"within 5 Å": 1.62, "beyond": 0.88}, "localised_orbitals": [{"eV": 0.0, "spin": "both", "filling": 1.0, "share_on_the_near_atoms": 0.87, "largest_shares": {"N267": 0.44, "N6": 0.17}}], "included_correction_for_periodic_images_eV": 0.16, "near_atoms_angstrom": {"N267": [-0.85, 0.56, 0.64], "Si209": [-0.46, -1.16, 0.42], "O170": [1.0, -1.13, -0.29], "Si206": [1.95, 0.19, 0.08], "Si179": [-1.77, 1.34, -0.63], "O160": [1.65, 1.57, -0.62], "O162": [-1.55, -1.93, -0.42], "N6": [-1.06, 1.11, 2.0], "O249": [-0.85, 1.47, -1.94], "N5": [-0.22, -1.75, 2.05], "N11": [2.02, 0.36, 1.86], "Ga24": [0.73, 1.73, 2.52], "O164": [-3.13, 0.49, -0.76], "Ga21": [-1.64, -0.57, 2.78], "Al23": [1.56, -1.35, 2.62], "O251": [3.27, -0.75, -0.34], "O216": [-2.01, 2.85, -0.08], "Ga169": [2.74, -2.87, -0.03], "Al22": [-2.35, 2.48, 2.5], "N8": [2.77, -2.6, 1.91], "O171": [1.64, -4.28, -0.54], "O172": [4.5, -2.9, -0.41]}}, "change of HSE06's formation energy in a cell of twice the area, eV": -0.36}, {"charge": "0", "formation_energy_eV": {"HSE06": 4.24, "HISS": 4.23, "r²SCAN": 4.18}, "in_HSE06": {"net_spin_moment_mu_B": 1, "atoms": [{"atom": "N267", "bonds_angstrom": {"Si209": 1.732, "Si179": 1.751, "Si206": 1.754}, "bond_angles_degrees": [108.6, 124.4, 125.1], "iao_charge": -1.11}, {"atom": "N6", "bonds_angstrom": {"Al22": 1.855, "Ga21": 1.913, "Ga24": 1.917}, "bond_angles_degrees": [117.1, 117.8, 118.2], "iao_charge": -0.66, "iao_charge_in_the_clean_stack": -0.93}, {"atom": "Si179", "bonds_angstrom": {"O249": 1.601, "O164": 1.611, "O216": 1.681, "N267": 1.751}, "bond_angles_degrees": [102.3, 103.7, 106.0, 108.3, 117.5, 119.6], "iao_charge": 1.73, "iao_charge_in_the_clean_stack": 1.71}], "new_bonds_angstrom": {"Si179–N267": 1.75, "Si206–N267": 1.75, "Si209–N267": 1.73}, "broken_bonds_angstrom": {"N6–Si179": 3.0}, "largest_move_of_a_host_atom_angstrom": {"within 5 Å": 0.94, "beyond": 0.68}, "hirshfeld_spins": {"N6": 0.69}, "hyperfine_couplings_MHz": [{"atom": "N6", "isotope": "N-14", "isotropic": 33.6, "principal_values": [-4.6, -4.0, 109.2]}, {"atom": "O216", "isotope": "O-17", "isotropic": -10.0, "principal_values": [-19.7, -5.2, -5.1]}, {"atom": "N267", "isotope": "N-14", "isotropic": 6.8, "principal_values": [2.9, 2.9, 14.7]}, {"atom": "N37", "isotope": "N-14", "isotropic": 5.8, "principal_values": [3.3, 3.4, 10.8]}], "localised_orbitals": [{"eV": -0.11, "spin": "up", "filling": 1.0, "share_on_the_near_atoms": 0.7, "largest_shares": {"N267": 0.36, "O170": 0.14, "O171": 0.08}}, {"eV": -0.07, "spin": "down", "filling": 1.0, "share_on_the_near_atoms": 0.69, "largest_shares": {"N267": 0.35, "O170": 0.12, "O171": 0.06}}, {"eV": 2.46, "spin": "down", "filling": 0.0, "share_on_the_near_atoms": 0.79, "largest_shares": {"N6": 0.63}}], "included_correction_for_periodic_images_eV": 0.0, "near_atoms_angstrom": {"N267": [0.0, 0.0, 0.0], "Si209": [-0.21, -1.71, 0.21], "Si179": [-1.2, 1.09, -0.67], "Si206": [1.71, 0.38, 0.15], "O160": [1.77, 1.77, -0.57], "O170": [1.07, -2.34, -0.46], "O249": [-0.6, 1.47, -2.11], "O164": [-2.63, 0.35, -0.63], "N5": [-0.15, -1.85, 2.0], "N11": [1.98, 0.4, 1.93], "O162": [-1.59, -2.32, -0.27], "N6": [-1.09, 1.21, 2.32], "O216": [-1.44, 2.6, 0.03], "O251": [2.99, -0.61, -0.3], "Ga21": [-1.54, -0.62, 2.63], "Ga24": [0.73, 1.76, 2.58], "Al23": [1.58, -1.37, 2.61], "Al22": [-2.4, 2.48, 2.62]}}, "change of HSE06's formation energy in a cell of twice the area, eV": 0.01, "higher_forms_without_the_electronic_search": {"HSE06": [{"eV_higher": 0.1, "net_spin_moment_mu_B": 1, "new_bonds_angstrom": {"Ga169–O251": 2.28, "O170–Si206": 1.89, "Si179–N267": 1.72, "Si206–N267": 1.91, "Si209–N267": 1.72}, "broken_bonds_angstrom": {"N6–Si179": 2.96}}], "r²SCAN": [{"eV_higher": 0.16, "net_spin_moment_mu_B": 1, "new_bonds_angstrom": {"Ga169–O251": 2.28, "O170–Si206": 1.91, "Si179–N267": 1.73, "Si206–N267": 1.91, "Si209–N267": 1.72}, "broken_bonds_angstrom": {"N6–Si179": 2.96}}]}}, {"charge": "−1", "formation_energy_eV": {"HSE06": 6.07, "HISS": 6.46, "r²SCAN": 5.55}, "in_HSE06": {"net_spin_moment_mu_B": 0, "atoms": [{"atom": "N267", "bonds_angstrom": {"Si209": 1.718, "Si206": 1.731, "Si179": 1.75}, "bond_angles_degrees": [110.3, 123.7, 125.7], "iao_charge": -1.13}, {"atom": "N6", "bonds_angstrom": {"Al22": 1.782, "Ga21": 1.843, "Ga24": 1.849}, "bond_angles_degrees": [118.2, 118.4, 119.3], "iao_charge": -1.01, "iao_charge_in_the_clean_stack": -0.93}, {"atom": "Si179", "bonds_angstrom": {"O249": 1.615, "O164": 1.616, "O216": 1.676, "N267": 1.75}, "bond_angles_degrees": [99.9, 101.4, 107.2, 108.6, 115.3, 124.4], "iao_charge": 1.73, "iao_charge_in_the_clean_stack": 1.71}], "new_bonds_angstrom": {"Si179–N267": 1.75, "Si206–N267": 1.73, "Si209–N267": 1.72}, "broken_bonds_angstrom": {"N6–Si179": 3.05}, "largest_move_of_a_host_atom_angstrom": {"within 5 Å": 0.98, "beyond": 0.69}, "localised_orbitals": [{"eV": 0.42, "spin": "both", "filling": 1.0, "share_on_the_near_atoms": 0.7, "largest_shares": {"N267": 0.35, "O170": 0.1}}, {"eV": 1.39, "spin": "both", "filling": 1.0, "share_on_the_near_atoms": 0.72, "largest_shares": {"N6": 0.54, "N267": 0.09}}], "included_correction_for_periodic_images_eV": 0.1, "near_atoms_angstrom": {"N267": [0.05, -0.04, -0.07], "Si179": [-1.16, 1.08, -0.65], "Si209": [-0.19, -1.72, 0.19], "Si206": [1.72, 0.36, 0.14], "O160": [1.79, 1.76, -0.57], "O249": [-0.6, 1.42, -2.12], "O170": [1.07, -2.41, -0.46], "O164": [-2.61, 0.36, -0.6], "N5": [-0.15, -1.86, 1.99], "N11": [1.98, 0.39, 1.92], "O162": [-1.58, -2.33, -0.28], "N6": [-1.11, 1.21, 2.4], "O216": [-1.37, 2.64, -0.05], "Ga21": [-1.52, -0.57, 2.62], "O251": [3.01, -0.62, -0.31], "Ga24": [0.66, 1.73, 2.56], "Al23": [1.57, -1.37, 2.6], "Al22": [-2.37, 2.44, 2.65]}}, "change of HSE06's formation energy in a cell of twice the area, eV": 0.06}], "to_add_to_HSE06's_formation_energies_eV": {"with O from amorphous SiO₂ that is in equilibrium with the element Si": -4.29}, "charges_tried_and_not_held": {"r²SCAN": {"+5": "the charge or a change of bonds went elsewhere in the stack", "+4": "an electron lay in the stack's own empty states, wholly or in part"}}, "agreement_of_the_functionals": {"formation_energies_of_one_sign": "5 of 5"}, "run_times": ["r²SCAN relaxation in our DFT code (266 atoms): 43 s on 16 vCPUs (AMD EPYC).", "search of the defect's forms with the learned potential PET-MAD, 2 runs (266 atoms): 430 to 708 s each on 16 vCPUs (AMD EPYC).", "r²SCAN single point with a search for lower states in our DFT code (266 atoms): 146 s on 16 vCPUs (AMD EPYC).", "r²SCAN rough single points on the proposed forms in our DFT code, 4 runs (266 atoms): 61 to 184 s each on 16 vCPUs (AMD EPYC 9755, Intel Xeon 6975P-C).", "r²SCAN relaxation in our DFT code, 20 runs (266 atoms): 12 to 55 s each on one H100.", "relaxations with a learned potential, and not DFT, 10 runs (266 atoms): 7 to 20 s each on one shared H100.", "r²SCAN single point with a search for lower states in our DFT code, 6 runs (266 atoms): 13 to 31 s each on one H100.", "HSE06 relaxation in our DFT code, 12 runs (266 to 532 atoms): 17 to 99 s each on one H100.", "HSE06 single point with a search for lower states in our DFT code (266 atoms): 35 s on one H200.", "HSE06 single point with a search for lower states in our DFT code, 10 runs (266 atoms): 37 to 80 s each on one H100.", "HISS single point with a search for lower states in our DFT code, 6 runs (266 atoms): 52 to 89 s each on one H100.", "TASK single point with a search for lower states in our DFT code, 5 runs (266 atoms): 13 to 41 s each on one H100.", "TASK single point with a search for lower states in our DFT code (266 atoms): 122 s on 16 vCPUs (AMD EPYC).", "HSE06 relaxation in our DFT code (532 atoms): 41 s on one H200."]}